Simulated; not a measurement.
{"subject": "A step of wet etching: the Si–O bond of SiF₂–O in the ring SiF₂O(SiH₂O)₃, attacked in water by water, helped by H₃PO₄, with 3 further water molecules", "context": "The cluster is a free molecule that stands for one site of SiO₂, with no lattice to hold it. The etchant is met in hot phosphoric acid. Clusters and etchants are crossed systematically, so this needn't be a workable etch, and one step's rate isn't a film's etch rate.", "cluster_smiles": "F[Si:1]1(F)O[SiH2]O[SiH2]O[SiH2][O:2]1", "etchant_smiles": "[OH2:3].OP(O)(O)=O", "numbered_atoms": "1 is the centre, 2 leaves it, and 3 or an atom like it attacks. Protons on N, O, S and halogens are free to move, so the names are of the starting forms.", "total_charge": 0, "method": {"search": "A learned potential (OrbMol-v2), with a correction for the solvent that we fitted to DFT, searched at random for the complexes, intermediates and saddles, with protons passing directly or by way of the other molecules. It kept only paths on which the named etchant breaks the named bond, though a water may bind the centre too, and which leave the cluster's other bonds whole. So an attack by another of the molecules, on another bond or on a capping group may be faster. Most of that search ran on a quicker network that we taught to copy the potential, which then refined the lowest. All structures are closed shells, so no path by way of radicals, or of the solid's own electrons and holes, was searched.", "structures_and_vibrations": "B3LYP-D4 in PySCF, in a C-PCM continuum of water with SMD's radii (but at least 2 Å for metals), then converged the lowest candidates, followed each saddle downhill to both its ends by relaxations in short steps, and gave the vibrations, by differences of its forces. Its basis is def2-SVP on H to F, and def2-TZVP on heavier atoms without the main groups' f functions, with diffuse functions on N, chalcogens and halogens. Every structure, vibration and energy here is from DFT or beyond. ", "energies": "Final energies are single points by PySCF, in the def2-TZVPD basis with density fitting, in SMD's continuum of water at 25 °C, with SMD18's radii for Br and I and at least 2 Å for each metal. Elements past Kr have def2's scalar-relativistic core potentials, and there is no other relativity, no spin–orbit coupling and no counterpoise correction. The second continuum is C-PCM, with 1.2 times the van der Waals radii (1.32 Å for H, and at least 2.4 Å for metals) and no surface tensions. The values in a vacuum are on the same structures. There most ions with two or more negative charges don't bind their last electrons, which only the basis holds in. CCSD(T) is a composite estimate of its basis limit in a vacuum, with ωB97M-V's solvation energy added: Hartree–Fock in quadruple zeta, MP2's correlation extrapolated from triple and quadruple zeta (both by PySCF), and Psi4's DLPNO-CCSD(T) less its local MP2 in triple zeta, with its normal cut-offs, but for a tight one on pairs and looser ones on triples. The bases are jun-cc-pV(n+d)Z for H, B to F and Al to Cl, cc-pwCVnZ for the d block, and aug-cc-pwCVnZ less its highest diffuse shell for the heavier p block, with core potentials from Cu on. The d block's outer cores and the heavier p block's d shells are correlated, and other cores are frozen. On 14 small reactions of ours, the local approximation was 0.014 eV (0.6% of their mean size) from canonical CCSD(T) on average, and at most 0.04 eV (3%), and bound every complex a little too weakly.", "charges_and_bond_orders": "Charges, Wiberg's bond orders (both in intrinsic atomic orbitals) and frontier levels are ωB97M-V's in SMD. Atoms are numbered by their lines in that point's own structure, and angles are in degrees.", "free_energies": "A free energy adds to each method's energy the zero-point and thermal terms of a rigid rotor and harmonic oscillator, with Grimme's free-rotor entropy for soft modes, at 1 mol/L. Each state is the lowest arrangement that was found for it, with no symmetry number or entropy of conformers, so values are for one bond. Changes of conformer and of hydrogen bonds, the moves of protons away from an intermediate's centre or within the reactants' and products' complexes, and a metal's uptake of water are all taken to be fast.", "barriers_and_rates": "The barrier is the largest rise in free energy along the path, from the separate reactants, their complex, or any intermediate that is reached before that rise's top. B3LYP-D4, with estimated thermal terms, judges which minima off the path are so reached. But where such a minimum seemed deep enough to raise the barrier, and its way in lay within about 30 kJ/mol of that top, ωB97M-V at 25 °C settles it for all methods. Every method's barrier is along the path that is lowest by ωB97M-V, which needn't be its own lowest. Rates are Eyring's, with no tunnelling or recrossing. The continuum is that of pure water at 25 °C at every temperature, which is a rough stand-in for a hot or concentrated bath, and its own entropy is counted in the energy. Bringing molecules together costs a gas's entropy here, so a barrier from the separate reactants probably grows too fast with temperature, by roughly 15 kJ/mol in 100 K, and these rates give no reliable activation energy."}, "known_errors": "These calculations missed their check against measurements, in every method. On 31 measured rates of molecules in water, ωB97M-V's barriers are 13 kJ/mol (17%) off on average, which is over a hundredfold in rate. It orders 49 of 53 clearly different pairs of molecules' rates rightly, but its differences are about as far off as the measured ones are large. Against 19 etch rates of Si, Ge and their compounds, each taken as one site's barrier, it's 27 kJ/mol (30%) off, and orders only 16 of 21 clear pairs rightly, so it doesn't predict selectivities. Its 22 activation energies are 30 kJ/mol (51%) too low on average. No molecule tested an oxidation, fluoride's attack on Si, or any bond of Si or Ge but Si–O, and nothing tested HfO₂, ZrO₂, a low-k film or any III–V compound but AlN. For Si–O bonds, ωB97M-V's barriers are 13 kJ/mol (19%) too high on average for four methylsiloxanes with H₃O⁺ and OH⁻, but 30 (30%) too low against six etch rates of silica. Water's own path also runs in such a bath, so a barrier above water's doesn't mean that this etchant slows the step. In our own tests, three new searches in place of the one, with an earlier and less thorough way of following them up, moved 102 barriers by 4 kJ/mol (6%) on average, 13 of them by over 10, and by at most 26. Converging and vibrating the structures again in a triple-zeta basis on every atom moved 21 smaller cases' barriers by 1.2 kJ/mol (1.4%) on average, and by at most 4. The forces leave out the grid's response. Adding it, on a finer grid, moved 34 structures' free energies by 0.3 kJ/mol on average (0.4% of a typical barrier), and by at most 3.", "separate_reactants": {"about": "The zero of every level is the cluster alone at 1 mol/L, and the etchant together with its waters at 1 mol/L, each in the continuum.", "cluster": {"centre": "Si2", "centre's_charge": 2.09, "centre's_neighbours": [{"atoms": "Si2–O10", "group": "O(Si), which leaves", "length_ang": 1.593, "bond_order": 0.77, "charge": -1.02, "hydrogen_bonds_accepted": 0}, {"atoms": "Si2–F1", "group": "F", "length_ang": 1.594, "bond_order": 0.65, "charge": -0.57, "hydrogen_bonds_accepted": 0, "angle_from_the_leaving_atom": 110}, {"atoms": "Si2–F3", "group": "F", "length_ang": 1.594, "bond_order": 0.65, "charge": -0.57, "hydrogen_bonds_accepted": 0, "angle_from_the_leaving_atom": 109}, {"atoms": "Si2–O4", "group": "O(Si)", "length_ang": 1.593, "bond_order": 0.77, "charge": -1.02, "hydrogen_bonds_accepted": 0, "angle_from_the_leaving_atom": 115}], "highest_filled_eV": -10.868, "lowest_empty_eV": 0.735, "imaginary_modes_counted_as_real_per_cm": ["10i"]}, "etchant_with_its_waters": {"molecules": "H₃PO₄ + 4 H₂O", "highest_filled_eV": -11.133}}, "mechanism": "associative: the centre takes a new group, and the bond breaks afterwards", "lowest_path_found": [{"point": "the reactants' complex", "molecules": "Si₄H₆O₄F₂ + H₃PO₄ + 4 H₂O", "free_energy_at_25_C_kJ_per_mol": {"ωB97M-V": 20.3, "PBE0-D3(BJ)": 23.4, "r²SCAN-D4": 18.8, "LC-ωPBE-D3(BJ)": 19.5, "ωB97M-V in C-PCM": 26.7}, "energy_without_thermal_terms_by_ωB97M-V_kJ_per_mol": -44.9, "centre": "Si2", "centre's_charge": 2.06, "centre's_neighbours": [{"atoms": "Si2–O10", "group": "O(Si), which leaves", "length_ang": 1.592, "bond_order": 0.77, "charge": -1.01, "hydrogen_bonds_accepted": 0}, {"atoms": "Si2–F1", "group": "F", "length_ang": 1.597, "bond_order": 0.64, "charge": -0.56, "hydrogen_bonds_accepted": 0, "angle_from_the_leaving_atom": 111}, {"atoms": "Si2–F3", "group": "F", "length_ang": 1.599, "bond_order": 0.64, "charge": -0.58, "hydrogen_bonds_accepted": 0, "angle_from_the_leaving_atom": 108}, {"atoms": "Si2–O4", "group": "O(Si)", "length_ang": 1.594, "bond_order": 0.77, "charge": -1.01, "hydrogen_bonds_accepted": 0, "angle_from_the_leaving_atom": 116}]}, {"point": "saddle 1", "what": "Between the two ends of its descents, Si2–O19 forms.", "unstable_mode_per_cm": "104i", "that_mode_mostly_changes": ["Si2–O19"], "free_energy_at_25_C_kJ_per_mol": {"ωB97M-V": 45.4, "PBE0-D3(BJ)": 52.4, "r²SCAN-D4": 47.1, "LC-ωPBE-D3(BJ)": 46.0, "ωB97M-V in C-PCM": 54.1}, "energy_without_thermal_terms_by_ωB97M-V_kJ_per_mol": -25.0, "centre": "Si2", "centre's_charge": 2.01, "centre's_neighbours": [{"atoms": "Si2–O10", "group": "O(Si), which leaves", "length_ang": 1.619, "bond_order": 0.73, "charge": -1.01, "hydrogen_bonds_accepted": 0}, {"atoms": "Si2–F1", "group": "F", "length_ang": 1.646, "bond_order": 0.57, "charge": -0.6, "hydrogen_bonds_accepted": 0, "angle_from_the_leaving_atom": 99}, {"atoms": "Si2–F3", "group": "F", "length_ang": 1.604, "bond_order": 0.64, "charge": -0.57, "hydrogen_bonds_accepted": 0, "angle_from_the_leaving_atom": 118}, {"atoms": "Si2–O4", "group": "O(Si)", "length_ang": 1.618, "bond_order": 0.72, "charge": -1.01, "hydrogen_bonds_accepted": 0, "angle_from_the_leaving_atom": 119}, {"atoms": "Si2–O19", "group": "OH₂", "length_ang": 2.209, "bond_order": 0.23, "charge": -0.68, "hydrogen_bonds_accepted": 1, "angle_from_the_leaving_atom": 82}], "other_imaginary_modes_counted_as_real_per_cm": ["68i"]}, {"point": "intermediate 1", "what": "an adduct", "molecules": "Si₄H₈O₅F₂ + H₃PO₄ + 3 H₂O", "free_energy_at_25_C_kJ_per_mol": {"ωB97M-V": 30.8, "PBE0-D3(BJ)": 31.7, "r²SCAN-D4": 26.8, "LC-ωPBE-D3(BJ)": 27.4, "ωB97M-V in C-PCM": 35.5}, "energy_without_thermal_terms_by_ωB97M-V_kJ_per_mol": -45.6, "centre": "Si2", "centre's_charge": 1.97, "centre's_neighbours": [{"atoms": "Si2–O10", "group": "O(Si), which leaves", "length_ang": 1.672, "bond_order": 0.65, "charge": -1.0, "hydrogen_bonds_accepted": 1}, {"atoms": "Si2–F1", "group": "F", "length_ang": 1.623, "bond_order": 0.62, "charge": -0.58, "hydrogen_bonds_accepted": 0, "angle_from_the_leaving_atom": 118}, {"atoms": "Si2–F3", "group": "F", "length_ang": 1.698, "bond_order": 0.51, "charge": -0.61, "hydrogen_bonds_accepted": 0, "angle_from_the_leaving_atom": 92}, {"atoms": "Si2–O4", "group": "O(Si)", "length_ang": 1.645, "bond_order": 0.69, "charge": -1.02, "hydrogen_bonds_accepted": 0, "angle_from_the_leaving_atom": 119}, {"atoms": "Si2–O11", "group": "OH₂", "length_ang": 1.839, "bond_order": 0.45, "charge": -0.71, "hydrogen_bonds_accepted": 0, "angle_from_the_leaving_atom": 91}]}, {"point": "saddle 2", "what": "Between the two ends of its descents, H28 moves from O12 to O19 and H31 moves from O17 to O16.", "unstable_mode_per_cm": "359i", "that_mode_mostly_changes": ["O17–H31", "O16–H31"], "free_energy_at_25_C_kJ_per_mol": {"ωB97M-V": 44.6, "PBE0-D3(BJ)": 42.8, "r²SCAN-D4": 34.3, "LC-ωPBE-D3(BJ)": 38.9, "ωB97M-V in C-PCM": 57.0}, "energy_without_thermal_terms_by_ωB97M-V_kJ_per_mol": -22.2, "centre": "Si2", "centre's_charge": 1.96, "centre's_neighbours": [{"atoms": "Si2–O10", "group": "O(Si), which leaves", "length_ang": 1.691, "bond_order": 0.62, "charge": -0.99, "hydrogen_bonds_accepted": 1}, {"atoms": "Si2–F1", "group": "F", "length_ang": 1.636, "bond_order": 0.6, "charge": -0.59, "hydrogen_bonds_accepted": 0, "angle_from_the_leaving_atom": 116}, {"atoms": "Si2–F3", "group": "F", "length_ang": 1.732, "bond_order": 0.48, "charge": -0.61, "hydrogen_bonds_accepted": 0, "angle_from_the_leaving_atom": 89}, {"atoms": "Si2–O4", "group": "O(Si)", "length_ang": 1.654, "bond_order": 0.69, "charge": -1.02, "hydrogen_bonds_accepted": 0, "angle_from_the_leaving_atom": 120}, {"atoms": "Si2–O17", "group": "OH", "length_ang": 1.755, "bond_order": 0.55, "charge": -0.81, "hydrogen_bonds_accepted": 1, "angle_from_the_leaving_atom": 93}], "other_changing_bonds": [{"atoms": "O12–H28", "length_ang": 1.439, "bond_order": 0.23}, {"atoms": "O16–H31", "length_ang": 1.139, "bond_order": 0.49}, {"atoms": "O17–H31", "length_ang": 1.283, "bond_order": 0.34}, {"atoms": "O19–H28", "length_ang": 1.054, "bond_order": 0.59}]}, {"point": "intermediate 2", "what": "an adduct", "molecules": "Si₄H₇O₅F₂⁻ + H₃PO₄ + H₃O⁺ + 2 H₂O", "free_energy_at_25_C_kJ_per_mol": {"ωB97M-V": 29.9, "PBE0-D3(BJ)": 32.5, "r²SCAN-D4": 23.5, "LC-ωPBE-D3(BJ)": 29.6, "ωB97M-V in C-PCM": 45.0}, "energy_without_thermal_terms_by_ωB97M-V_kJ_per_mol": -47.5, "centre": "Si2", "centre's_charge": 1.95, "centre's_neighbours": [{"atoms": "Si2–O10", "group": "O(Si), which leaves", "length_ang": 1.684, "bond_order": 0.63, "charge": -0.99, "hydrogen_bonds_accepted": 1}, {"atoms": "Si2–F1", "group": "F", "length_ang": 1.739, "bond_order": 0.46, "charge": -0.62, "hydrogen_bonds_accepted": 0, "angle_from_the_leaving_atom": 90}, {"atoms": "Si2–F3", "group": "F", "length_ang": 1.701, "bond_order": 0.49, "charge": -0.61, "hydrogen_bonds_accepted": 1, "angle_from_the_leaving_atom": 90}, {"atoms": "Si2–O4", "group": "O(Si)", "length_ang": 1.657, "bond_order": 0.69, "charge": -1.01, "hydrogen_bonds_accepted": 0, "angle_from_the_leaving_atom": 118}, {"atoms": "Si2–O17", "group": "OH", "length_ang": 1.686, "bond_order": 0.67, "charge": -0.84, "hydrogen_bonds_accepted": 1, "angle_from_the_leaving_atom": 119}], "imaginary_modes_counted_as_real_per_cm": ["20i"]}, {"point": "saddle 3", "what": "Between the two ends of its descents, Si2–O10 breaks, H29 moves from O14 to O10 and H30 moves from O17 to O15.", "unstable_mode_per_cm": "591i", "that_mode_mostly_changes": ["O10–H29", "O14–H29"], "free_energy_at_25_C_kJ_per_mol": {"ωB97M-V": 53.4, "PBE0-D3(BJ)": 48.6, "r²SCAN-D4": 40.2, "LC-ωPBE-D3(BJ)": 47.8, "ωB97M-V in C-PCM": 56.0}, "energy_without_thermal_terms_by_ωB97M-V_kJ_per_mol": -9.5, "centre": "Si2", "centre's_charge": 1.96, "centre's_neighbours": [{"atoms": "Si2–O10", "group": "O(Si), which leaves", "length_ang": 1.873, "bond_order": 0.43, "charge": -0.92, "hydrogen_bonds_accepted": 1}, {"atoms": "Si2–F1", "group": "F", "length_ang": 1.673, "bond_order": 0.54, "charge": -0.63, "hydrogen_bonds_accepted": 0, "angle_from_the_leaving_atom": 175}, {"atoms": "Si2–F3", "group": "F", "length_ang": 1.639, "bond_order": 0.59, "charge": -0.57, "hydrogen_bonds_accepted": 0, "angle_from_the_leaving_atom": 86}, {"atoms": "Si2–O4", "group": "O(Si)", "length_ang": 1.66, "bond_order": 0.66, "charge": -1.01, "hydrogen_bonds_accepted": 1, "angle_from_the_leaving_atom": 90}, {"atoms": "Si2–O18", "group": "OH", "length_ang": 1.656, "bond_order": 0.73, "charge": -0.86, "hydrogen_bonds_accepted": 1, "angle_from_the_leaving_atom": 90}], "other_changing_bonds": [{"atoms": "O10–H29", "length_ang": 1.227, "bond_order": 0.38}, {"atoms": "O14–H29", "length_ang": 1.182, "bond_order": 0.44}, {"atoms": "O15–H30", "length_ang": 1.077, "bond_order": 0.57}, {"atoms": "O17–H30", "length_ang": 1.396, "bond_order": 0.26}]}, {"point": "the products' complex", "molecules": "Si₄H₈O₅F₂ + H₃PO₄ + 3 H₂O", "free_energy_at_25_C_kJ_per_mol": {"ωB97M-V": 31.0, "PBE0-D3(BJ)": 22.4, "r²SCAN-D4": 21.6, "LC-ωPBE-D3(BJ)": 27.4, "ωB97M-V in C-PCM": 31.4}, "energy_without_thermal_terms_by_ωB97M-V_kJ_per_mol": -32.3, "centre": "Si2", "centre's_charge": 2.08, "centre's_neighbours": [{"atoms": "Si2–O10", "group": "OH(Si), which leaves", "length_ang": 4.074, "bond_order": 0, "charge": -0.9, "hydrogen_bonds_accepted": 1}, {"atoms": "Si2–F1", "group": "F", "length_ang": 1.597, "bond_order": 0.65, "charge": -0.57, "hydrogen_bonds_accepted": 0}, {"atoms": "Si2–F3", "group": "F", "length_ang": 1.595, "bond_order": 0.64, "charge": -0.57, "hydrogen_bonds_accepted": 0}, {"atoms": "Si2–O4", "group": "O(Si)", "length_ang": 1.593, "bond_order": 0.76, "charge": -1.01, "hydrogen_bonds_accepted": 0}, {"atoms": "Si2–O11", "group": "OH", "length_ang": 1.604, "bond_order": 0.79, "charge": -0.9, "hydrogen_bonds_accepted": 1}], "imaginary_modes_counted_as_real_per_cm": ["1i"]}], "barrier": {"at_25_C_kJ_per_mol": {"ωB97M-V": 53.4, "PBE0-D3(BJ)": 52.4, "r²SCAN-D4": 47.1, "LC-ωPBE-D3(BJ)": 47.8, "ωB97M-V in C-PCM": 57.0}, "range_over_the_methods_kJ_per_mol": 9.9, "that_range_as_percent_of_ωB97M-V's_barrier": 19, "by_ωB97M-V_it_runs": "from the separate reactants to saddle 3", "its_parts_by_ωB97M-V_kJ_per_mol": {"energy_in_a_vacuum": -50.9, "the_continuum": 41.4, "zero_point_energy": -3.2, "thermal_enthalpy": -4.9, "minus_T_times_entropy": 71.1}, "the_same_rise_by_the_structures'_B3LYP-D4_kJ_per_mol": 51.1}, "rates": [{"celsius": 25, "barrier_by_ωB97M-V_kJ_per_mol": 53.4, "log10_of_the_rate_per_second_with_1_mol_per_L_of_etchant": {"ωB97M-V": 3.4, "PBE0-D3(BJ)": 3.6, "r²SCAN-D4": 4.5, "LC-ωPBE-D3(BJ)": 4.4, "ωB97M-V in C-PCM": 2.8}, "log10_of_the_dilute_rate_constant_from_the_separate_reactants_by_ωB97M-V_L_per_mol_s": 3.4}, {"celsius": 80, "barrier_by_ωB97M-V_kJ_per_mol": 66.5, "log10_of_the_rate_per_second_with_1_mol_per_L_of_etchant": {"ωB97M-V": 3.0, "PBE0-D3(BJ)": 3.4, "r²SCAN-D4": 4.2, "LC-ωPBE-D3(BJ)": 3.9, "ωB97M-V in C-PCM": 2.6}}, {"celsius": 160, "barrier_by_ωB97M-V_kJ_per_mol": 85.4, "log10_of_the_rate_per_second_with_1_mol_per_L_of_etchant": {"ωB97M-V": 2.7, "PBE0-D3(BJ)": 3.2, "r²SCAN-D4": 3.8, "LC-ωPBE-D3(BJ)": 3.3, "ωB97M-V in C-PCM": 2.3}}], "other_minima": [{"point": "intermediate 3", "what": "an adduct", "molecules": "Si₄H₉PO₈F₂ + 4 H₂O", "free_energy_at_25_C_kJ_per_mol": {"ωB97M-V": 14.9, "PBE0-D3(BJ)": 17.0, "r²SCAN-D4": 9.9, "LC-ωPBE-D3(BJ)": 11.6, "ωB97M-V in C-PCM": 19.7}, "energy_without_thermal_terms_by_ωB97M-V_kJ_per_mol": -55.3, "centre": "Si2", "centre's_charge": 1.95, "centre's_neighbours": [{"atoms": "Si2–O10", "group": "O(Si), which leaves", "length_ang": 1.648, "bond_order": 0.69, "charge": -1.02, "hydrogen_bonds_accepted": 0}, {"atoms": "Si2–F1", "group": "F", "length_ang": 1.64, "bond_order": 0.59, "charge": -0.57, "hydrogen_bonds_accepted": 1, "angle_from_the_leaving_atom": 119}, {"atoms": "Si2–F3", "group": "F", "length_ang": 1.715, "bond_order": 0.49, "charge": -0.61, "hydrogen_bonds_accepted": 0, "angle_from_the_leaving_atom": 92}, {"atoms": "Si2–O4", "group": "O(Si)", "length_ang": 1.663, "bond_order": 0.67, "charge": -1.0, "hydrogen_bonds_accepted": 1, "angle_from_the_leaving_atom": 121}, {"atoms": "Si2–O15", "group": "O(P)", "length_ang": 1.793, "bond_order": 0.49, "charge": -0.96, "hydrogen_bonds_accepted": 0, "angle_from_the_leaving_atom": 91}]}], "net_reaction": {"about": "That bond's reaction with the neutral reagent, between separate molecules in the continuum with no explicit water, each at 1 mol/L but for water, which is pure. Against eight measured equilibria, ωB97M-V's net reactions are 28 kJ/mol (109%) too favourable for the four in which HF replaces a borate's OH, and 6 (47%) off on average for the rest.", "smiles": "F[Si]1(F)O[SiH2]O[SiH2]O[SiH2]O1 + O >> O[SiH2]O[SiH2]O[SiH2]O[Si](O)(F)F", "free_energy_at_25_C_kJ_per_mol": {"ωB97M-V": 27.1, "PBE0-D3(BJ)": 24.5, "r²SCAN-D4": 23.1, "LC-ωPBE-D3(BJ)": 27.9, "CCSD(T)": 31.7, "ωB97M-V in C-PCM": 27.1}, "energy_without_thermal_terms_by_ωB97M-V_kJ_per_mol": -6.6}, "other_saddles_or_held_points": {"about": "These are the structures' own B3LYP-D4 energies, with no thermal terms, above the reactants' complex. None is on the paths above.", "list": [{"between": ["the reactants' complex", "intermediate 3"], "is_a_saddle": true, "energy_kJ_per_mol": 11.1, "changing_bonds_ang": ["Si–O 2.22"]}, {"between": ["the products' complex", "an adduct"], "is_a_saddle": true, "energy_kJ_per_mol": 35.2, "changing_bonds_ang": ["Si–O 2.18"]}, {"between": ["intermediate 2", "an adduct"], "is_a_saddle": true, "energy_kJ_per_mol": 36.7, "changing_bonds_ang": ["Si–O 1.91", "O–H 1.16", "O–H 1.25"]}]}, "starts_in_the_search": 9293, "series": ["SiF₂ in a ring of O and SiH₂, in which what changes is the ring's size", "SiF₂–O in the ring SiF₂O(SiH₂O)₃ with each etchant"], "structures_ang": {"the separate cluster": ["F 0.216 1.779 -2.897", "Si 0.269 1.749 -1.304", "F 0.567 3.257 -0.882", "O -1.157 1.310 -0.744", "Si -2.205 0.443 0.187", "O -1.357 -0.577 1.136", "Si -0.278 -1.796 1.329", "O 1.046 -1.501 0.409", "Si 2.200 -0.486 -0.142", "O 1.479 0.828 -0.828", "H -3.086 -0.313 -0.723", "H -2.938 1.386 1.047", "H 0.104 -1.834 2.753", "H -0.870 -3.065 0.868", "H 3.033 -0.002 0.974", "H 2.976 -1.178 -1.184"], "the reactants' complex": ["F 1.674 -0.825 2.228", "Si 0.228 -0.467 2.801", "F 0.390 -0.742 4.368", "O -0.097 1.083 2.621", "Si -0.872 2.310 1.837", "O -2.134 1.732 0.986", "Si -2.833 0.744 -0.116", "O -2.629 -0.825 0.311", "Si -2.284 -1.885 1.502", "O -0.867 -1.475 2.237", "O 3.460 1.035 -1.805", "O 2.138 -1.173 -1.424", "P 0.598 -0.991 -1.143", "O 0.146 -2.379 -0.590", "O 0.315 0.193 -0.282", "O -0.169 -0.952 -2.513", "O -0.342 1.373 -3.654", "O 1.678 -3.601 1.105", "O 1.117 2.428 -1.612", "H -1.400 3.209 2.878", "H 0.094 2.994 0.963", "H -4.281 1.039 -0.088", "H -2.276 0.965 -1.458", "H -2.147 -3.234 0.938", "H -3.339 -1.824 2.534", "H 4.069 1.238 -1.078", "H 2.672 -0.315 -1.549", "H -0.258 -0.037 -2.954", "H 0.744 -2.831 0.094", "H 1.162 -4.165 1.704", "H -1.260 1.687 -3.633", "H 0.138 1.931 -2.994", "H 2.732 1.700 -1.731", "H 2.092 -2.938 1.683", "H 0.770 1.724 -1.006", "H 0.971 3.273 -1.162"], "saddle 1": ["F 3.185 -1.447 -1.788", "Si 1.747 -0.736 -2.154", "F 2.010 -0.641 -3.733", "O 0.740 -1.903 -1.663", "Si 0.383 -2.946 -0.452", "O 0.376 -2.157 0.995", "Si 1.350 -1.326 2.040", "O 2.223 -0.191 1.260", "Si 2.486 1.030 0.207", "O 1.884 0.612 -1.267", "O -2.331 -2.111 2.138", "O -3.129 0.155 1.141", "P -2.062 0.713 0.137", "O -1.897 -0.439 -0.919", "O -0.671 0.765 0.860", "O -2.484 2.025 -0.423", "O -0.271 2.633 2.620", "O -0.501 2.790 -2.218", "O -0.133 0.246 -2.772", "H 1.410 -4.007 -0.413", "H -0.968 -3.479 -0.680", "H 2.312 -2.280 2.628", "H 0.485 -0.724 3.067", "H 3.946 1.215 0.101", "H 1.817 2.267 0.637", "H -2.242 -2.101 3.104", "H -1.417 -2.194 1.800", "H -2.860 -0.724 1.578", "H -1.249 -0.242 -1.658", "H -0.550 1.513 1.532", "H -1.091 3.045 2.937", "H 0.237 3.360 2.225", "H -1.256 2.655 -1.595", "H -0.856 3.328 -2.942", "H -0.192 1.247 -2.656", "H -0.433 0.049 -3.675"], "intermediate 1": ["F -1.218 -3.012 -1.406", "Si -0.433 -2.002 -0.407", "F 0.805 -3.145 -0.199", "O -0.727 -1.906 1.209", "Si 0.199 -2.041 2.553", "O 1.661 -1.313 2.276", "Si 3.111 -1.644 1.550", "O 3.080 -1.126 0.000", "Si 2.248 -1.030 -1.406", "O 0.619 -0.899 -1.094", "O -1.843 -0.846 -0.645", "O -1.459 3.552 -0.343", "P -0.700 2.315 0.227", "O 0.275 2.976 1.249", "O 0.135 1.761 -0.997", "O -1.556 1.242 0.818", "O 1.504 1.481 2.939", "O -2.956 2.929 -2.338", "O -2.218 0.305 -2.986", "H -0.463 -1.292 3.634", "H 0.423 -3.458 2.898", "H 3.354 -3.098 1.601", "H 4.143 -0.869 2.260", "H 2.521 -2.207 -2.248", "H 2.628 0.227 -2.074", "H -1.813 -0.037 -0.027", "H -2.002 -0.485 -1.569", "H -2.080 3.331 -1.130", "H 0.744 2.348 1.907", "H 0.250 0.774 -1.030", "H 1.543 0.529 2.715", "H 1.080 1.519 3.811", "H -3.898 2.919 -2.103", "H -2.739 2.000 -2.585", "H -1.378 0.343 -3.473", "H -2.839 -0.140 -3.587"], "saddle 2": ["F 0.906 -1.099 3.219", "Si 0.867 -0.496 1.698", "F 2.235 -1.491 1.326", "O 1.702 0.847 1.215", "Si 3.103 1.157 0.430", "O 3.213 0.283 -0.957", "Si 3.106 -1.190 -1.653", "O 1.542 -1.729 -1.594", "Si 0.485 -2.461 -0.562", "O -0.042 -1.372 0.574", "O -0.009 0.007 -3.299", "O -2.496 1.194 -1.039", "P -1.403 2.190 -0.764", "O -0.069 1.841 -1.496", "O -1.760 3.617 -1.367", "O -1.094 2.411 0.724", "O -0.480 0.541 2.134", "O -3.049 -0.348 2.847", "O -2.621 -0.887 0.325", "H 3.093 2.582 0.052", "H 4.261 0.838 1.292", "H 3.440 -1.034 -3.079", "H 3.986 -2.160 -0.974", "H 1.101 -3.648 0.054", "H -0.709 -2.805 -1.354", "H 0.477 -0.729 -2.877", "H -0.880 -0.357 -3.523", "H -2.623 0.003 -0.241", "H -0.100 1.122 -2.220", "H -2.572 4.021 -1.013", "H -0.813 1.521 1.377", "H -1.282 0.147 2.534", "H -3.283 -1.101 3.414", "H -3.651 0.370 3.104", "H -2.938 -0.676 1.259", "H -1.644 -1.108 0.434"], "intermediate 2": ["F -0.622 -1.326 -2.292", "Si -1.261 -0.435 -0.943", "F -1.876 0.382 0.416", "O -2.279 0.401 -1.947", "Si -2.405 0.546 -3.575", "O -0.966 0.977 -4.241", "Si 0.605 0.566 -4.454", "O 1.437 0.701 -3.046", "Si 1.660 0.091 -1.544", "O 0.268 0.210 -0.652", "O -2.413 -0.058 3.039", "O 0.735 1.445 1.622", "P 1.001 0.519 2.864", "O 2.288 1.065 3.551", "O -0.090 0.842 3.945", "O 1.057 -0.926 2.478", "O -1.687 -1.891 -0.208", "O -1.119 -2.213 2.276", "O 4.310 1.252 1.958", "H -3.356 1.642 -3.843", "H -2.865 -0.722 -4.181", "H 1.189 1.539 -5.395", "H 0.703 -0.817 -4.963", "H 2.120 -1.308 -1.619", "H 2.646 0.944 -0.855", "H -3.285 0.104 3.432", "H -2.451 0.240 2.104", "H 0.486 0.976 0.769", "H 3.104 1.124 2.938", "H -1.017 0.549 3.687", "H -1.361 -2.153 1.282", "H -1.484 -2.677 -0.738", "H -0.193 -1.752 2.362", "H -1.743 -1.564 2.721", "H 3.970 1.251 1.047", "H 4.895 0.478 2.005"], "saddle 3": ["F 2.952 0.590 -0.667", "Si 1.624 0.397 0.331", "F 2.571 0.622 1.650", "O 1.361 -1.172 -0.143", "Si 1.256 -2.642 0.591", "O 1.991 -2.581 2.051", "Si 2.106 -2.053 3.596", "O 1.037 -0.838 3.861", "Si 0.229 0.424 3.201", "O 0.204 0.270 1.546", "O 0.622 1.605 -3.169", "O -4.118 -0.057 -0.462", "P -2.551 0.049 -0.576", "O -1.903 -0.510 0.678", "O -2.285 -0.751 -1.860", "O -2.106 1.530 -0.721", "O 0.026 -1.011 -2.701", "O 0.841 1.628 -0.453", "O -1.924 2.496 -3.026", "H 1.973 -3.617 -0.251", "H -0.163 -3.006 0.762", "H 1.764 -3.160 4.510", "H 3.481 -1.565 3.818", "H 0.870 1.690 3.595", "H -1.178 0.357 3.639", "H -2.088 1.956 -1.683", "H 0.860 1.725 -2.217", "H -4.513 0.364 0.323", "H -0.865 -0.113 1.080", "H -1.273 -0.861 -2.214", "H 0.587 -1.165 -1.913", "H 0.296 -0.115 -3.027", "H -0.081 1.809 -0.201", "H 1.361 1.956 -3.688", "H -0.974 2.284 -3.223", "H -1.988 3.465 -3.034"], "the products' complex": ["F -2.559 -3.549 -0.227", "Si -1.362 -2.493 -0.228", "F -0.364 -3.032 -1.350", "O -0.672 -2.535 1.207", "Si 0.150 -1.992 2.521", "O 1.382 -1.015 2.028", "Si 2.721 -1.099 1.058", "O 2.263 -1.385 -0.482", "Si 2.204 -0.848 -2.036", "O 0.952 0.196 -2.231", "O -1.896 -1.026 -0.598", "O -1.444 3.266 -0.067", "P -0.542 2.193 0.627", "O -0.171 2.913 1.962", "O 0.626 1.758 -0.190", "O -1.453 0.984 1.076", "O 1.368 1.497 3.479", "O -2.343 2.687 -2.406", "O -1.617 0.072 -2.890", "H -0.744 -1.189 3.367", "H 0.697 -3.176 3.207", "H 3.553 -2.229 1.515", "H 3.407 0.200 1.172", "H 1.977 -1.992 -2.936", "H 3.491 -0.174 -2.326", "H -1.607 0.263 0.403", "H -1.873 -0.651 -1.546", "H -1.800 3.024 -0.998", "H 0.429 2.374 2.587", "H 0.790 0.843 -1.477", "H 1.403 0.625 3.038", "H 0.976 1.323 4.350", "H -3.310 2.750 -2.429", "H -2.136 1.747 -2.633", "H -0.624 0.069 -2.849", "H -1.870 -0.399 -3.699"], "intermediate 3": ["F 0.923 -0.945 2.354", "Si -0.077 -0.285 1.233", "F -1.218 0.010 2.479", "O 0.033 1.343 0.911", "Si -0.909 2.599 1.436", "O -2.474 2.346 1.027", "Si -3.793 1.384 1.169", "O -3.541 -0.052 0.421", "Si -2.757 -1.493 0.457", "O -1.136 -1.252 0.421", "O 3.572 0.917 -2.148", "O 2.917 -1.456 -1.570", "P 1.460 -1.643 -1.069", "O 1.347 -3.097 -0.545", "O 1.194 -0.592 0.007", "O 0.458 -1.559 -2.239", "O -0.714 0.619 -2.638", "O 2.239 -3.436 1.823", "O 1.238 2.120 -1.487", "H -0.779 2.783 2.893", "H -0.441 3.786 0.696", "H -4.096 1.158 2.598", "H -4.903 2.057 0.470", "H -3.116 -2.230 -0.768", "H -3.146 -2.238 1.673", "H 4.286 1.239 -1.576", "H 3.211 -0.485 -1.808", "H -0.055 -0.654 -2.396", "H 1.760 -3.274 0.383", "H 1.953 -2.603 2.244", "H -1.499 0.708 -2.073", "H -0.063 1.280 -2.288", "H 2.767 1.442 -1.895", "H 3.207 -3.438 1.892", "H 0.959 1.852 -0.582", "H 1.194 3.088 -1.504"]}, "run_times": ["search by a learned potential (OrbMol-v2) plus a model of solvation (36 atoms): 1,178 s on 32 vCPUs (AMD EPYC).", "convergence of saddles, with the descents to their ends, by B3LYP-D4 in C-PCM water, in PySCF, 6 runs (36 atoms): 1,730 to 2,480 s each on 16 vCPUs (AMD EPYC).", "relaxation of the lowest candidates by B3LYP-D4 in C-PCM water, in PySCF, 5 runs (36 atoms): 434 to 1,502 s each on 16 vCPUs (AMD EPYC, Intel Xeon).", "vibrations by B3LYP-D4 in C-PCM water, in PySCF, 16 runs (36 atoms): 937 to 2,129 s each on 32 vCPUs (AMD EPYC, Intel Xeon).", "def2-TZVPD single points in PySCF, in four functionals in SMD water, and in ωB97M-V also in C-PCM and a vacuum, 10 runs (36 atoms): 905 to 1,188 s each on 16 vCPUs (AMD EPYC, Intel Xeon).", "search by a learned potential (OrbMol-v2) plus a model of solvation, 3 runs (16 to 20 atoms): 50 to 636 s each on 16 vCPUs (AMD EPYC, Intel Xeon).", "relaxation of the lowest candidates by B3LYP-D4 in C-PCM water, in PySCF, 3 runs (16 to 20 atoms): 182 to 357 s each on 8 vCPUs (AMD EPYC).", "vibrations by B3LYP-D4 in C-PCM water, in PySCF, 3 runs (16 to 20 atoms): 256 to 418 s each on 16 vCPUs (AMD EPYC).", "search by a learned potential (OrbMol-v2) plus a model of solvation (3 atoms): 10 s on 4 vCPUs (AMD EPYC).", "relaxation of the lowest candidates by B3LYP-D4 in C-PCM water, in PySCF (3 atoms): 17 s on 4 vCPUs (AMD EPYC).", "vibrations by B3LYP-D4 in C-PCM water, in PySCF (3 atoms): 7 s on 4 vCPUs (AMD EPYC).", "def2-TZVPD single points in PySCF, in four functionals in SMD water, and in ωB97M-V also in C-PCM and a vacuum, 4 runs (3 to 20 atoms): 18 to 591 s each on 4 vCPUs (AMD EPYC, Intel Xeon)."]}